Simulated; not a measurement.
{"formula": "NiUCl6", "space_group": "C2/m", "property": "effective masses", "method": {"name": "r²SCAN+U+rVV10 without spin–orbit coupling or phonons, as the bare bands' conductivity masses, averaged over each edge's carriers at 300 K", "program": "The DFT code and BoltzTraP2 26.3.1"}, "notes": ["A carrier's mass is the harmonic mean over directions.", "The distance to the next band is the least at one k-point, among the states within 0.1 eV of the edge.", "A density-of-states mass is that of one band with both spins which would hold as many carriers.", "The moments are held in their order, which a real crystal may have lost at 300 K. Another order, even of nearly the same energy, can halve or double a heavy mass.", "Values are capped at 50 mₑ. A heavier mass is only rough, and the interpolation's noise can make it far too light.", "These masses can depend strongly on the U, and with the same U two codes differed by a quarter in one of our tests. Real carriers in such a crystal may hop as small polarons, which are left out.", "In reality an actinide's 5f bands are much changed by spin–orbit coupling and by correlation, which are left out, so the figures for any edge that is made of them are only a rough guide.", "Coordinates of k are in the reciprocal axes of the conventional cell.", "The remaining notes are on the crystal's structure and ground state.", "A partly filled 5f shell has several states in r²SCAN, and a calculation can end in one that is up to 0.1 eV per atom above the lowest, with another gap and another ranking of the magnetic orders. In our tests against measurement, r²SCAN bound uranium's fluorides and chlorides too strongly, by 0.06 to 0.24 eV per atom, and most at its highest valences.", "The ground state's moments on uranium are the spins alone, without the orbital moments that spin–orbit coupling brings. The real moments on uranium, and their order, may be quite different, or they may vanish.", "r²SCAN puts the filled 5f levels of uranium too high and the empty ones too low, so the real gap may be much wider than r²SCAN's, as it was by 1.5 to 2 eV in our tests of three dioxides.", "With spin–orbit coupling a gap in r²SCAN+U+rVV10 is usually too narrow, so it needn't be nearer the real one than the gap without.", "r²SCAN+U+rVV10 can choose the wrong magnetic order, or give one to a crystal that really has none."], "caution": "Some of these results are doubtful; see the notes after them.", "structure": {"cell": {"a": 6.286, "b": 10.861, "c": 6.209, "beta": 107.66}, "sites": [["Ni", "2a", 0, 0, 0], ["U", "2d", 0, 0.5, 0.5], ["Cl", "4i", 0.2466, 0, 0.7633], ["Cl", "8j", 0.2235, 0.1584, 0.2351]], "relaxed_in": "r²SCAN+U+rVV10 (U = 2.4 eV on Ni)", "starting_structure": "a calculated one from the Alexandria database"}, "values": {"electron_mass_mₑ": 11, "electron_masses_by_direction_mₑ": {"at 15° from the normal to the ab plane": 7.8, "along b": 12, "at 15° from a": 18}, "electron_mass_within_layers_mₑ": 11, "electron_density_of_states_mass_mₑ": 8.2, "effective_density_of_conduction_states_at_300_K_per_cm3": 5.9e+20, "conduction_bottom_at": "zone-boundary point k = (0, 1, 0)", "distance_to_the_next_conduction_band_of_its_spin_eV": 0.0, "distance_to_the_conduction_bottom_of_the_other_spin_eV": 0.91, "hole_mass_mₑ": 17, "hole_masses_by_direction_mₑ": {"at 2° from a": 7.2, "at 2° from the normal to the ab plane": 38, "along b": "over 50"}, "hole_mass_within_layers_mₑ": 12, "hole_density_of_states_mass_mₑ": 14, "effective_density_of_valence_states_at_300_K_per_cm3": 1.3e+21, "valence_top_at": "near k = (0.41, 1, −0.34)", "distance_to_the_next_valence_band_of_its_spin_eV": 0.0, "distance_to_the_valence_top_of_the_other_spin_eV": 1.58}, "ground_state": {"method": "r²SCAN+U+rVV10", "program": "dft", "energy_above_hull_meV_per_atom": 79, "magnetic_order": "ferrimagnetic"}, "notes_on_the_results": {"notes": ["Holes, whose edge lies at a point near k = (0.41, 1, −0.34): 7.15 mₑ at 2° from a, 38.5 at 2° from the normal to the ab plane and 94 along b, with a harmonic mean of 17.0. Within the layers the mass runs from 7.15 mₑ at 2° from a to 38.5 at 2° from the normal to the ab plane, with a harmonic mean of 12.1. Their density-of-states mass, that of one band with both spins which would hold as many carriers as all their valleys do, is 14.0 mₑ. At the edge's own wavevector, the next band of its spin lies 0.10 eV lower. Among the states within 0.1 eV of the edge, that vertical distance falls to zero. The other spin's edge lies about 1.58 eV lower.", "HSE06 puts the conduction bottom at zone-boundary point k = (0.5, 0.5, 0), so the electrons' masses may differ from these.", "HSE06 puts the valence top at zone-boundary point k = (0, 1, 0.5), so the holes' masses may differ from these.", "The gap of these bands, 0.99 eV, is well under HSE06's, 2.95, so their edges may be other states than the real ones, or have other shapes.", "The remaining notes are on the crystal's structure and ground state.", "Against the structure on which the magnetic orders were first compared, the lowest one's relaxation strains the crystal by up to 1.8%."], "on_the_method": {"known_error": "We have no test on magnets or on bands as narrow as its electrons' and holes', whose masses depend strongly on the functional and the U, and whose real carriers often hop as small polarons."}}, "run_times": {"this_property": ["r²SCAN+U+rVV10 single point with band energies, 9 runs (8 atoms, 192 k-points, spin-polarised): from 30 s to 5.7 min (both of those: bands at 88 k-points) on 16 vCPUs, summing to 18 min.", "BoltzTraP2, band interpolation and Boltzmann transport (8 atoms, 5 bands, 528 irreducible k-points): 6 s on 4 vCPUs (AMD EPYC).", "Together these used 4.8 vCPU-hours."]}}